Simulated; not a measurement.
{"material": "amorphous Si₄₀Al₃₁Hf₂₉ oxynitride with 13% N", "nominal_atomic_percent": {"Al": 11.35, "Hf": 10.61, "N": 8.24, "O": 55.16, "Si": 14.64}, "how_its_cells_were_made": "The learned potential PET-MAD-S 1.6 cooled 6 melts of about 100 atoms (starting temperature 4000 to 4500 K) at 88 to 98 K/ps, with its pressure corrected to DFT's, to 45% of their starting temperature, and then to 300 K in a few ps. VASP, in r²SCAN+rVV10 without spin, then relaxed each glass's atoms and volume at 0 K. Springs kept the hot anions from pairing. So fast a quench leaves more disorder than a real glass has, and the composition may really crystallise or unmix.", "cell": "Number 1 of 6. One cell's values scatter about the glass's.", "atoms_in_the_cell": {"Al": 12, "Hf": 10, "N": 8, "O": 56, "Si": 15}, "structure": {"method": "A learned potential's quench, last relaxed in r²SCAN+rVV10 by our DFT code.", "cubic_cell_side_angstrom": 10.765, "positions_angstrom": {"Al": [[0.97, 7.1, 0.28], [7.91, 5.14, 3.77], [4.33, 6.39, 1.31], [5.77, 2.0, 8.9], [5.69, 4.89, 9.35], [2.24, 0.29, 4.93], [0.89, 9.81, 9.04], [8.1, 3.02, 8.12], [2.68, 3.4, 4.62], [9.76, 7.59, 7.13], [6.98, 0.2, 6.71], [3.88, 9.08, 2.99]], "Hf": [[10.73, 3.36, 10.6], [8.38, 1.71, 4.38], [9.93, 10.39, 6.64], [3.6, 3.91, 7.22], [8.71, 10.7, 9.81], [4.5, 3.38, 1.57], [6.68, 6.19, 6.7], [1.48, 7.9, 3.51], [0.46, 2.26, 7.33], [4.46, 5.72, 4.14]], "N": [[6.39, 2.5, 1.22], [8.79, 1.77, 10.42], [3.45, 7.22, 2.91], [4.46, 4.8, 10.72], [9.91, 3.5, 8.57], [6.85, 3.48, 9.49], [1.53, 8.63, 10.2], [4.02, 2.28, 8.55]], "O": [[4.36, 9.39, 10.06], [9.39, 1.7, 6.48], [0.36, 2.47, 1.6], [9.29, 5.62, 4.76], [6.48, 1.22, 5.27], [2.73, 5.1, 8.58], [6.93, 1.79, 7.59], [3.34, 4.03, 3.1], [5.01, 7.27, 5.71], [10.76, 8.87, 7.81], [5.76, 10.5, 1.32], [5.3, 9.36, 3.89], [7.67, 0.69, 2.83], [9.68, 9.72, 0.57], [8.18, 6.75, 10.65], [8.02, 3.42, 3.7], [5.89, 9.63, 6.54], [10.43, 6.19, 7.84], [0.41, 9.72, 3.07], [8.73, 4.11, 0.55], [3.13, 5.02, 5.48], [1.75, 4.15, 0.08], [0.25, 7.68, 1.81], [8.25, 10.3, 7.81], [4.47, 3.02, 5.26], [2.02, 1.77, 3.82], [9.85, 8.47, 5.51], [5.04, 1.55, 3.13], [0.94, 6.4, 4.65], [5.39, 4.78, 7.56], [8.81, 8.77, 2.94], [2.37, 0.13, 9.74], [5.32, 5.24, 2.35], [7.24, 8.03, 4.88], [8.08, 7.36, 7.31], [10.51, 0.37, 8.68], [8.46, 5.94, 2.32], [8.39, 10.37, 5.19], [10.51, 5.73, 0.25], [3.08, 9.67, 1.54], [7.03, 9.03, 10.17], [8.16, 4.61, 7.14], [6.48, 5.42, 4.8], [5.62, 7.43, 0.74], [1.39, 2.33, 9.21], [0.72, 3.9, 3.87], [2.07, 2.84, 6.31], [10.73, 4.23, 6.25], [6.2, 6.58, 9.06], [3.45, 2.04, 0.43], [6.3, 0.51, 9.69], [10.26, 1.48, 3.89], [3.87, 0.56, 5.4], [1.04, 0.38, 6.27], [2.65, 6.46, 0.33], [2.57, 9.42, 4.27]], "Si": [[0.6, 2.34, 3.16], [4.96, 1.55, 4.81], [6.74, 7.41, 10.36], [7.63, 2.89, 0.14], [6.3, 1.07, 2.12], [8.57, 8.86, 4.52], [2.85, 9.55, 10.71], [5.75, 10.03, 10.55], [10.12, 9.14, 2.01], [2.87, 5.07, 10.19], [9.78, 4.79, 7.5], [0.03, 5.08, 4.81], [2.88, 1.76, 9.7], [8.96, 5.72, 0.85], [5.74, 8.68, 5.27]]}}, "density": {"method": "The volume that VASP's r²SCAN+rVV10 gave after the learned potential's quench.", "known_error": "It was 4% from the measured density (root mean square) in 45 oxide glasses and dense films.", "g_per_cm3": 4.71}, "thermal_conductivity": {"method": "Calculated by the harmonic theory of Allen and Feldman, in r²SCAN+rVV10 without spin, by our plane-wave PAW DFT code. That relaxed the cell's atoms again at its volume, to 0.003 eV/Å, and found its force constants by perturbation theory, at 500 eV and Γ. They were interpolated to 4×4×4 wavevectors, with the long-ranged forces of the Born charges. A mode's diffusivity sums its couplings to the others by the heat flux, and we gave that sum's delta function a Gaussian's standard deviation of 1.4 meV, which is four spacings of the lower half of the modes. The modes have Bose–Einstein statistics, and the structure is frozen at every temperature. Anharmonicity, the long free paths of sound waves, any electrons' heat and a film's interfaces are left out.", "known_error": "It usually reads low, and it failed its check on films. For about 55 bulk oxide glasses at room temperature, it gave a median 0.8 of the measured value, and 0.65 to 1.1 for eight in ten. About a quarter of those were measured as diffusivities, which we multiplied by our own heat capacities. For 19 oxide and nitride films the median was 0.8 too, but that range was 0.5 to 1.6, and it predicted the changes between one laboratory's films no better than assuming none. In–Zn and In–Ga–Zn oxides read 0.45 to 0.75, and no oxide of Hf or Zr could be checked. Other temperatures are nearly unchecked, and the cold values can be much lower still, as Si₃N₄'s was at 100 K.", "at_300_k_w_per_m_k": 0.8, "along_x_y_and_z_at_300_k_w_per_m_k": [0.863, 0.772, 0.763], "by_temperature_w_per_m_k": {"100 K": 0.351, "150 K": 0.513, "200 K": 0.637, "250 K": 0.73, "300 K": 0.8, "400 K": 0.894, "500 K": 0.951, "600 K": 0.987}}, "dielectric_response": {"method": "Perturbation theory in r²SCAN+rVV10 by our DFT code, on a shifted 2×2×2 mesh, with the ions' part from the harmonic modes at Γ. One soft mode can dominate that part in a cell.", "known_error": "These weren't themselves checked against measurements. In 356 oxide cells both constants were a median 2% above those of a method in VASP, whose static constant erred by about 25% against measured oxides. That one was 1.6 to 1.8 times too high for five of nine films with much La or Zr, and only 0.4 to 0.6 of the four highest measured constants, those of Nb₂O₅, SrTa₂O₆, LaLuO₃ and a bismuth borate.", "electronic_dielectric_constant": 3.2, "static_dielectric_constant": 9.08, "mean_born_charges_e": {"Al": 2.82, "Hf": 4.51, "N": -2.34, "O": -1.97, "Si": 3.33}}, "run_times": ["r²SCAN+rVV10 relaxation, perturbation theory with a field and Allen–Feldman sums in our DFT code (101 atoms): 525 s on 16 vCPUs (AMD EPYC)."]}